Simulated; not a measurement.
{"formula": "Tl2S", "space_group": "R3", "property": "relaxed structure and ground state", "method": {"name": "vdW-DF-cx", "program": "VASP 6.6.1", "in_general": "The crystal is relaxed with density functional theory in VASP, a plane-wave PAW code, using vdW-DF-cx, a nonlocal van der Waals functional, with spin. DFT starts from a learned potential's guess (PET-MAD or PET-OMat) where that lies near the starting structure, and from the starting structure too where the guess goes far. A few collinear magnetic orders are tried wherever a moment survives, and the relaxation keeps the starting symmetry unless such an order lowers it. All this is at 0 K, for perfectly ordered crystals, without zero-point energy, spin–orbit coupling or a Hubbard U. VASP gives the energies, forces and stresses, and our own optimiser moves the atoms and the cell, with the stress corrected for the finite cutoff.", "caveats": ["Spin–orbit coupling, which is left out, may narrow or close this gap. In our tests on 202 insulators with thallium, pooled over methods from PBE and r²SCAN to hybrids and G₀W₀, it took 0.15 eV off the gap in the median, and up to 1.0."]}, "structure": {"cell": {"a": 12.199, "c": 17.907}, "sites": [["Tl", "9b", 0.0737, 0.8744, 0], ["Tl", "9b", 0.0896, 0.5588, 0.9777], ["Tl", "9b", 0.0923, 0.5677, 0.3085], ["Tl", "9b", 0.1975, 0.4221, 0.8498], ["Tl", "9b", 0.201, 0.0755, 0.8277], ["Tl", "9b", 0.2023, 0.0793, 0.4929], ["S", "3a", 0, 0, 0.1159], ["S", "3a", 0, 0, 0.3794], ["S", "3a", 0, 0, 0.714], ["S", "9b", 0.0022, 0.6583, 0.1021], ["S", "9b", 0.0098, 0.3427, 0.7242]], "relaxed_in": "vdW-DF-cx", "starting_structure": "a measured one from the Crystallography Open Database", "before_relaxation": {"space_group": "R3", "cell": {"a": 12.15, "c": 18.19}, "sites": [["Tl", "9b", 0.0773, 0.8743, 0], ["Tl", "9b", 0.0935, 0.562, 0.9812], ["Tl", "9b", 0.0948, 0.5679, 0.3122], ["Tl", "9b", 0.1986, 0.426, 0.8494], ["Tl", "9b", 0.2045, 0.0791, 0.8298], ["Tl", "9b", 0.2066, 0.0821, 0.496], ["S", "3a", 0, 0, 0.1146], ["S", "3a", 0, 0, 0.3859], ["S", "3a", 0, 0, 0.7187], ["S", "9b", 0.0025, 0.663, 0.105], ["S", "9b", 0.0099, 0.3425, 0.7248]]}}, "values": {"volume_Å3_per_atom": 28.49, "density_g_per_cm3": 8.56, "formation_energy_eV_per_atom": -0.335, "band_gap_eV": 0.94, "least_direct_gap_eV": 1.04, "magnetic_order": "none"}, "measured": ["Measured at an unlisted temperature: a = 12.150 Å and c = 18.190 Å (Giester et al., Journal of Solid State Chemistry, 2002; COD 9012277). The relaxed volume is 0.8% smaller. In the measured cell, the relaxed fractional coordinates put every atom within 0.08 Å of its measured place."], "notes_on_the_results": {"notes": ["Relaxed Tl₂S: space group R3, 27 atoms in the primitive cell, 28.49 Å³ per atom, 8.56 g/cm³", "Neighbours: Tl1 has 3 S (1 at 2.84, 1 at 2.96 and 1 at 2.97 Å) and 6 Tl at 3.49 to 3.76 Å. Tl2 and Tl4 have 3 S at 2.86 to 3.00 Å and 4 Tl at 3.45 to 3.61 Å. Tl3 has 3 S (1 at 2.87, 1 at 2.88 and 1 at 3.06 Å) and 5 Tl at 3.49 to 3.60 Å. Tl5 has 3 S (1 at 2.84 and 2 at 2.96 Å) and 2 Tl at 3.51 and 3.60 Å [TlS₃, with angles of 88 and 91°]. Tl6 has 3 S (1 at 2.85, 1 at 2.91 and 1 at 2.96 Å) and 3 Tl (1 at 3.55 and 2 at 3.60 Å). S1, S2, S3, S4 and S5 have 6 Tl at 2.84 to 3.06 Å [STl₆ octahedron, angles 71 to 111°].", "DFT ends in this structure both from the starting structure and from a learned potential's guess.", "Formation energy: −0.335 eV per atom, from hcp Tl (space group P6_3/mmc) and orthorhombic S₈ (space group Fddd).", "Magnetism: no moments survive from a start with parallel spins.", "Band gap (vdW-DF-cx): 0.94 eV, indirect, from Γ to a point near k = (0.33, 0.15, 0.6). The least direct gap is 1.04 eV, at a point near k = (0.14, 0.17, 0.36). Spin–orbit coupling, which is left out, may narrow or close this gap. In our tests on 202 insulators with thallium, pooled over methods from PBE and r²SCAN to hybrids and G₀W₀, it took 0.15 eV off the gap in the median, and up to 1.0. Here k is in the reciprocal axes of the conventional cell."]}, "run_times": {"this_calculation": ["The learned potential PET-MAD, first guess at the structure, which DFT may not use (27 atoms): 13 s on 4 vCPUs (AMD EPYC).", "VASP, vdW-DF-cx single point, 2 runs (27 atoms, 9 k-points, spin-polarised, light settings): 2.1 to 2.2 min each on 32 vCPUs.", "The learned potential PET-OMat, finite-difference Hessian to precondition DFT's relaxation, 5 runs (27 atoms): 12 to 20 s each on 4 vCPUs (AMD EPYC), summing to 75 s.", "VASP, vdW-DF-cx relaxation, 5 runs (27 atoms): from 4.6 min (9 k-points, 3 steps) to 26 min (3×3×3 k-mesh, 9 steps) on 32 vCPUs, summing to 50 min.", "VASP, vdW-DF-cx single point with band energies (27 atoms, 32 k-points, bands at 138 k-points): 22 min on 32 vCPUs (Intel Xeon).", "Together these used 41 vCPU-hours."]}}